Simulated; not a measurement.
{"formula": "RbBaAsI6", "space_group": "P312", "property": "Bader charges", "method": {"name": "r²SCAN+rVV10, with Bader's analysis of the density", "program": "our DFT code", "known_error": "In our tests on over 100 crystals, our DFT code's and VASP's mean charges of an element differed by 0.01 e in the median, and by about 0.3 e at most, in perchlorates, where our DFT code's match a calculation with all the electrons."}, "notes": ["A Bader charge is not an oxidation state: in a salt it's usually smaller, and in an alloy it also counts how the atoms share the space.", "Our own script averages the atoms' charges, and gives any maximum of the density on a bond between two like atoms of a non-metal or metalloid to those atoms.", "The values leave out spin–orbit coupling.", "The remaining notes are on the crystal's structure and ground state.", "The gap of a halide in r²SCAN+rVV10 is typically 25 to 35% too narrow, by our tests.", "With spin–orbit coupling a gap in r²SCAN+rVV10 is usually too narrow, so it needn't be nearer the real one than the gap without."], "structure": {"cell": {"a": 8.264, "c": 7.314}, "sites": [["Rb", "1a", 0, 0, 0], ["Ba", "1d", "1/3", "2/3", 0.5], ["As", "1f", "2/3", "1/3", 0.5], ["I", "6l", 0.39, 0.0493, 0.7344]], "relaxed_in": "r²SCAN+rVV10", "starting_structure": "a calculated one from the Alexandria database"}, "values": {"mean_charges_e": {"Rb": 0.84, "Ba": 1.5, "As": 0.71, "I": -0.51}, "mean_basin_volumes_Å3": {"Rb": 30.9, "Ba": 30.0, "As": 18.5, "I": 55.0}}, "ground_state": {"method": "r²SCAN+rVV10", "program": "our DFT code", "energy_above_hull_meV_per_atom": 105, "magnetic_order": "none"}, "notes_on_the_results": {"notes": ["The basins leave out 5% of the cell, where the density is under 0.001 electrons per bohr³."]}, "run_times": {"this_property": ["Our DFT code, r²SCAN+rVV10 single point with Bader charges (9 atoms, 96 k-points): 60 s on 4 vCPUs (Intel Xeon)."]}}